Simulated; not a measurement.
{"formula": "ZrAg4Zn5", "space_group": "P4/mmm", "property": "plasma frequency and Fermi velocity", "method": {"name": "r²SCAN", "program": "The DFT code and BoltzTraP2 26.3.1", "known_error": "In our tests on 28 metals, its plasma frequencies missed the measured ones by 13% in the median and were mostly too high, most of all in the magnets Fe and FeSn, at 1.7 and 2.6 times the measured."}, "notes": ["BoltzTraP2 interpolated the bands from 828 irreducible k-points. The sums over the Fermi surface are at 300 K, without spin–orbit coupling. The plasma frequency is Drude's, unscreened. All electrons are taken to have one mean free path λ, which isn't calculated. Correlations that make electrons heavier are left out."], "structure": {"cell": {"a": 3.063, "c": 17.126}, "sites": [["Zr", "1a", 0, 0, 0], ["Ag", "2g", 0, 0, 0.2092], ["Ag", "2g", 0, 0, 0.4034], ["Zn", "1d", 0.5, 0.5, 0.5], ["Zn", "2h", 0.5, 0.5, 0.1133], ["Zn", "2h", 0.5, 0.5, 0.3059]], "relaxed_in": "r²SCAN", "starting_structure": "a calculated one from the Alexandria database"}, "values": {"plasma_frequency_eV": 6.38, "rms_fermi_velocity_1e5_m_per_s": 8.5, "resistivity_times_mean_free_path_1e-16_ohm_m2": 11.0, "lowest_plasma_frequency_eV": 5.37, "highest_plasma_frequency_eV": 6.82, "resistivity_times_mean_free_path_along_best_axis_1e-16_ohm_m2": 9.51, "resistivity_times_mean_free_path_along_worst_axis_1e-16_ohm_m2": 16.0}, "ground_state": {"method": "r²SCAN", "program": "dft", "energy_above_hull_meV_per_atom": 60, "magnetic_order": "none"}, "notes_on_the_results": {"notes": ["The plasma frequency is 6.82 eV in the ab plane and 5.37 along c, with a root mean square of 6.38. On their own k-mesh, these sums have 0.35 states per eV and atom at the Fermi level.", "The resistivity times λ is 9.51 × 10⁻¹⁶ Ω m² in the ab plane and 16.0 along c, with a harmonic mean of 11.0."]}, "run_times": {"this_property": ["r²SCAN single point with band energies (10 atoms, 324 k-points, bands at 63 k-points): 17 s on 4 vCPUs (AMD EPYC).", "r²SCAN single point with band energies, 7 runs (10 atoms, 324 k-points): from 9 s (bands at 144 k-points) to 19 s (bands at 320 k-points) on 16 vCPUs (AMD EPYC), summing to 1.7 min.", "BoltzTraP2, band interpolation and Boltzmann transport, 4 runs (10 atoms): from 12 s (7 bands, 63 irreducible k-points) to 20 s (7 bands, 828 irreducible k-points) on 4 vCPUs (Intel Xeon), summing to 65 s.", "Together these used 32 vCPU-minutes."]}}